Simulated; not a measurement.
{"formula": "AgGe2As3", "space_group": "Cc", "property": "Bader charges", "method": {"name": "r²SCAN, with Bader's analysis of the density", "program": "our DFT code", "known_error": "In our tests on over 100 crystals, our DFT code's and VASP's mean charges of an element differed by 0.01 e in the median, and by about 0.3 e at most, in perchlorates, where our DFT code's match a calculation with all the electrons."}, "notes": ["A Bader charge is not an oxidation state: in a salt it's usually smaller, and in an alloy it also counts how the atoms share the space.", "Our own script averages the atoms' charges, and gives any maximum of the density on a bond between two like atoms of a non-metal or metalloid to those atoms.", "Electrons between the atoms, as in an electride, count as an atom's unless the density has a maximum there."], "structure": {"cell": {"a": 7.02, "b": 12.305, "c": 6.979, "beta": 107.91}, "sites": [["Ag", "4a", 0, 0.0816, 0], ["Ge", "4a", 0.0047, 0.2552, 0.5014], ["Ge", "4a", 0.4807, 0.0839, 0.4984], ["As", "4a", 0.1179, 0.422, 0.3728], ["As", "4a", 0.1223, 0.0931, 0.3806], ["As", "4a", 0.1274, 0.2554, 0.8802]], "relaxed_in": "r²SCAN", "starting_structure": "a calculated one from the Alexandria database"}, "values": {"mean_charges_e": {"Ag": 0.1, "Ge": 0.49, "As": -0.36}, "mean_basin_volumes_Å3": {"Ag": 23.1, "Ge": 20.1, "As": 26.7}}, "ground_state": {"method": "r²SCAN", "program": "our DFT code", "energy_above_hull_meV_per_atom": 73, "magnetic_order": "none"}, "run_times": {"this_property": ["Our DFT code, r²SCAN single point with Bader charges (12 atoms, 288 k-points): 26 s on 16 vCPUs (AMD EPYC)."]}}